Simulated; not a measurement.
{"formula": "Na2YbCdSb2", "space_group": "Pmc2_1", "property": "surface energy and work function", "of": {"face": "(0 0 1)", "terminations": ["half a plane of Na, with Cd at 0.80 Å beneath it as cut", "half a plane of Na, with Yb at 0.46 Å beneath it as cut"]}, "method": {"name": "r²SCAN+rVV10 on a slab", "program": "dft", "known_error": "In our r²SCAN tests, work functions were 0.2 eV too low on average and up to 0.7 (37 faces of 16 crystals), and five elements' mean surface energies within 21% of measurement; compounds' are untested."}, "notes": ["The surface stress is rough: in our test on one face of a metal, it went from 0.8 to 1.9 N/m with the mesh and the thickness.", "The cut leaves half of one plane on each side, and a face that ends in a whole plane can have very different values.", "The cut breaks 8.3 Na–Sb (3.11 to 3.57 Å), 7.1 Na–Cd (3.46 to 3.73 Å), 4.7 Na–Na (3.46 to 3.52 Å), 4.7 Yb–Cd (3.44 Å), 4.7 Yb–Sb (3.23 Å), 2.4 Cd–Sb (2.99 Å) and 2.4 Na–Yb (3.82 Å) bonds per nm², for the two new faces together.", "The slab's two sides differ, so its energy and stress are their means, and any pair of numbers is in the order of the terminations.", "The slab is bare and stoichiometric. A learned potential (PET-OMat) chose its cut and starting positions, from which r²SCAN+rVV10 relaxed it, with its middle held. A reconstruction may have been missed, and no other thickness was tried.", "The values leave out spin–orbit coupling.", "The remaining notes are on the crystal's structure and ground state.", "r²SCAN binds trivalent Yb too weakly, by about 0.6 eV for each Yb atom beyond its usual error, and divalent YbCl₂ by 0.4, in our tests against measurement.", "r²SCAN puts ytterbium's filled 4f states too high, so the real gap may be much wider than r²SCAN's."], "values": {"mean_surface_energy_J_per_m2": 0.72, "work_function_eV": [3.56, 2.61], "mean_tensile_surface_stress_averaged_over_directions_N_per_m": 0.0, "outer_atoms_move_out_from_slab_middle_A": [{"Na": -0.16}, {"Na": 0.09}]}, "structure": {"cell": {"a": 4.616, "b": 9.124, "c": 7.695}, "sites": [["Na", "2a", 0, 0.1696, 0], ["Na", "2b", 0.5, 0.0773, 0.316], ["Yb", "2a", 0, 0.4441, 0.3753], ["Cd", "2b", 0.5, 0.313, 0.7116], ["Sb", "2a", 0, 0.1573, 0.5961], ["Sb", "2b", 0.5, 0.3811, 0.0911]], "relaxed_in": "r²SCAN+rVV10", "starting_structure": "a calculated one from the Materials Project", "slab": {"atoms": 48, "thickness_A": 15.4, "surface_cell": {"a": 9.23, "b": 9.12, "gamma": 90.0}}}, "ground_state": {"method": "r²SCAN+rVV10", "program": "dft", "energy_above_hull_meV_per_atom": 0, "magnetic_order": "none"}, "notes_on_the_results": {"notes": ["Another cut of this face gives 0.83 J/m², as the mean of its two sides.", "The remaining notes are on the crystal's structure and ground state.", "Spin–orbit coupling takes the ground state's density of states at the Fermi level from 0.00 to 3.11 per eV per atom."]}, "run_times": {"this_property": ["The learned potential PET-OMat, first guess at the structure, which DFT may not use (12 atoms): 11 s on 4 vCPUs (AMD EPYC).", "The learned potential PET-OMat, screening and relaxations of candidate slabs, 3 runs (at most 112 atoms): from 59 s (1 face) to 5.2 min (13 faces) on 16 vCPUs (AMD EPYC), summing to 7.5 min.", "r²SCAN+rVV10 relaxation in a fixed cell, 6 runs (cell with vacuum): from 50 s (24 atoms, 40 k-points, 5 steps) to 2.6 min (48 atoms, 16 k-points, 6 steps) on 16 vCPUs (AMD EPYC), summing to 9.3 min.", "r²SCAN+rVV10 single point, 10 runs: from 33 s (12 atoms, 648 k-points) to 2.4 min (48 atoms, 36 k-points, cell with vacuum) on 16 vCPUs (AMD EPYC), summing to 12 min.", "Together these used 7.5 vCPU-hours.", "These runs were for 6 cuts of its faces together."]}}